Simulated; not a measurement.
{"formula": "FrIn5S8", "space_group": "C2/m", "property": "refractive index and optical absorption", "method": {"name": "r²SCAN by independent particles, moved to HSE06's gap, without excitons, local fields, phonons or spin–orbit coupling", "program": "dft", "known_error": "In our tests on 54 crystals with direct gaps over 1.2 eV, it missed the refractive index measured below the gap by 3% on average, while Abbe numbers were about a quarter too high, and absorption near the edge was often only half the measured."}, "notes": ["The onsets share the error of HSE06's gap. In our tests on 150 semiconductors to which it gave 1 to 4 eV, HSE06 missed the measured gap by 0.3 eV on average, and was up to about 1 eV too narrow in ionic ones.", "The remaining notes are on the crystal's structure and ground state.", "Nearly all the compounds of Fr from which the hull is built are copies of like elements' compounds, so a missing competing phase is likelier than usual.", "The gap in r²SCAN is typically 20 to 30% too narrow, by our tests."], "structure": {"cell": {"a": 19.224, "b": 3.896, "c": 9.419, "beta": 102.38}, "sites": [["Fr", "2a", 0, 0, 0], ["In", "2d", 0, 0.5, 0.5], ["In", "4i", 0.1519, 0, 0.4383], ["In", "4i", 0.2094, 0, 0.8403], ["S", "4i", 0.0814, 0, 0.6393], ["S", "4i", 0.2642, 0, 0.347], ["S", "4i", 0.3325, 0, 0.0168], ["S", "4i", 0.42, 0, 0.6901]], "relaxed_in": "r²SCAN", "starting_structure": "a guess, made by putting other elements into another crystal's structure, with its cell estimated from like compounds, by learned potentials and a fit to DFT's volumes"}, "values": {"refractive_index_at_long_wavelengths": 2.52, "electronic_permittivity": 6.38, "refractive_index_at_589_nm": 2.74, "refractive_index_at_589_nm_by_polarisation": {"at 29° from a": 2.72, "along b": 2.73, "at 17° from c": 2.76}, "birefringence_at_long_wavelengths": 0.017, "birefringence_at_589_nm": 0.042, "abbe_number": null, "onset_of_direct_absorption_at_1_per_μm_eV": 2.61, "onset_above_band_gap_eV": 0.35, "onset_of_direct_absorption_at_10_per_μm_eV": 2.9, "direct_absorption_at_589_nm_per_μm": 0, "efficiency_of_an_ideal_solar_cell_0.5_μm_thick_by_direct_absorption_percent": 9.7}, "ground_state": {"method": "r²SCAN", "program": "dft", "energy_above_hull_meV_per_atom": 0, "magnetic_order": "none"}, "notes_on_the_results": {"notes": ["Every transition is moved up by 0.40 eV, which makes the least direct gap 2.32 eV, as in HSE06. The band gap in HSE06 is 2.26 eV, and without phonons nothing is absorbed between the two.", "The transition across r²SCAN's least direct gap, at Γ, is forbidden or nearly so: its Kane energy 2|p|²/m is under 0.01 eV. The first transition at that point whose mean Kane energy is 1 eV or more lies 0.18 eV higher.", "Some polarisation reaches 1 per μm at 2.52 eV, and at 2.69 eV all of them do, a spread of 0.16 eV. The first polarisation lies at 11° from c and the last perpendicular to the bc plane, 81° apart.", "Up to 9 eV, the mean ε₂, smoothed by 0.1 eV, has a peak of 9.7 at 6.2 eV.", "The mean index rises by 0.2608 from 656 to 486 nm, for an Abbe number of 6.7, which doesn't count, since the crystal absorbs at or near those wavelengths.", "Sunlight (AM1.5G) offers 9.6 mA/cm² above the band gap of 2.26 eV, of which a film 500 nm thick on a mirror, with no reflection at its front, absorbs 5.4 by direct transitions. With only the radiative loss of a perfect absorber with that gap, a film's efficiency would be 9.7%."]}, "run_times": {"this_property": ["HSE06 single point with band energies (14 atoms, 36 k-points, bands at 6 k-points): 31 s on 32 vCPUs (Intel Xeon).", "r²SCAN single point with independent-particle optics, 2 runs (14 atoms, 60 k-points): 50 s (1 k-point for the optics, 25 empty bands) and 22 min (64 empty bands, k·p interpolation between the k-points) on 4 vCPUs (Intel Xeon).", "Together these used 1.8 vCPU-hours."]}}